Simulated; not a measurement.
{"formula": "Cs2Ce2CdS6", "space_group": "C2/m", "property": "band gap", "method": {"name": "HSE06, without phonons or spin–orbit coupling, but for the values that name the coupling", "program": "dft", "known_error": "In our three tests on gaps that end in an empty f level, HSE06 without spin–orbit coupling lay 0 to 1.1 eV above the measured optical gap."}, "notes": ["HSE06's band edges were sought on its k-mesh, at points where the ground state's bands lie at or near their edges, and where its own levels pointed to a narrower gap. So a place that symmetry doesn't fix is usually taken from those bands, and is only rough.", "Coordinates of k are in the reciprocal axes of the conventional cell.", "The remaining notes are on the crystal's structure and ground state.", "r²SCAN leaves the 4f electron of trivalent Ce at the Fermi level, which can make an insulator a metal. A partly filled 4f shell has several states in r²SCAN, and a calculation can end in one that is up to 0.1 eV per atom above the lowest."], "caution": "The crystal's structure or ground state is in some doubt; see the notes after the results.", "values": {"band_gap_eV": 2.3, "gap_type": "indirect", "valence_top_at": "zone-boundary point k = (0.5, 0.5, −0.5)", "conduction_bottom_at": "zone-boundary point k = (0, 0, 0.5)", "least_direct_gap_eV": 2.36, "least_direct_gap_at": "near k = (0.2, 0.06, −0.13)", "band_gap_with_spin_orbit_eV": 2.22}, "structure": {"cell": {"a": 6.942, "b": 12.097, "c": 8.468, "beta": 105.16}, "sites": [["Cs", "4g", 0, 0.1621, 0], ["Ce", "4h", 0, 0.3339, 0.5], ["Cd", "2c", 0, 0, 0.5], ["S", "4i", 0.2774, 0, 0.3219], ["S", "8j", 0.2279, 0.1713, 0.6805]], "relaxed_in": "r²SCAN+rVV10", "starting_structure": "a calculated one from the Alexandria database"}, "ground_state": {"method": "r²SCAN+rVV10", "program": "dft", "energy_above_hull_meV_per_atom": 60, "band_gap_eV": 1.38, "magnetic_order": "none"}, "notes_on_the_results": {"notes": ["The gap with spin–orbit coupling is HSE06's, less the 0.08 eV that the coupling takes from the gap in r²SCAN on this structure.", "The remaining notes are on the crystal's structure and ground state.", "Its Ce comes out tetravalent, with no moment, which is doubtful in a compound without N, O, F or Cl: in our tests Ce was trivalent in all 30 such compounds that had a gap and a measured structure, though most of their formulas ask for that. So the real crystal, if it exists, may have moments on Ce, and then a narrower gap or none, whatever the method's usual error."]}, "run_times": {"this_property": ["HSE06 single point with band energies (11 atoms, 48 k-points, bands at 7 k-points): 3.5 min on 16 vCPUs (Intel Xeon).", "r²SCAN single point, 2 runs (11 atoms): 7 s (30 k-points) and 14 s (108 k-points) on 4 vCPUs (AMD EPYC).", "r²SCAN single point with band energies, 2 runs (11 atoms, 30 k-points): 10 s (bands at 77 k-points) and 11 s (bands at 65 k-points) on 16 vCPUs (Intel Xeon).", "r²SCAN single point with band energies (11 atoms, 30 k-points, bands at 17 k-points): 19 s on 4 vCPUs (Intel Xeon).", "r²SCAN+SOC single point with band energies (11 atoms, 30 k-points, with a search for the band edges over many further k-points): 9 s on 16 vCPUs (AMD EPYC).", "Together these used 67 vCPU-minutes.", "Of these, the runs added for a study of the band edges with spin–orbit coupling (methods run: r²SCAN, r²SCAN+SOC) used 11 vCPU-minutes.", "A calculation may also rest on runs that weren't added for it."]}}